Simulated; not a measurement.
{"formula": "VS", "space_group": "Cmcm", "property": "relaxed structure and formation energy", "method": {"name": "r²SCAN", "program": "dft", "known_error": "On compounds other than oxides and halides in our tests, it missed measured formation enthalpies by 0.06 eV per atom and volumes by 1.6% on average. Its competing phases and elements may have used one too. Put on one zero, their energies agreed within 0.13 meV per atom in nine of ten, but about one magnetic run in fifty ended in another state."}, "notes": ["A learned potential took the relaxation's first steps, and DFT finished it. No distortion of lower symmetry was looked for, except any that an order of spins or orbitals brings, so the crystal may be unstable against one.", "The hull is built from a list of measured and predicted phases of these elements, in the same method. Most of those were relaxed by a learned potential and then loosely by DFT, which in a few left the potential's cell as it was.", "In our tests the cohesive energies of 22 transition metals missed by 0.4 eV per atom on average, and a compound carries its elements' errors in proportion.", "The crystal's structure is within 0.1 Å of space group P6_3/mmc.", "The formation energy is relative to bcc V and orthorhombic S₈.", "Its gap is called direct or indirect in the zone of the magnetic cell, which is 4 times as large as the crystal's primitive cell and folds its bands.", "r²SCAN can choose the wrong magnetic order, or give one to a crystal that really has none."], "caution": "Some of these results are doubtful; see the notes after them.", "structure": {"cell": {"a": 3.483, "b": 6.154, "c": 5.848}, "sites": [["V", "4a", 0, 0, 0], ["S", "4c", 0, 0.3296, 0.25]], "relaxed_in": "r²SCAN", "before_relaxation": {"source": "a measured one from the Crystallography Open Database", "space_group": "Pnma", "cell": {"a": 5.854, "b": 3.31, "c": 5.825}, "sites": [["V", "4c", 0.01, 0.25, 0.19], ["S", "4c", 0.22, 0.25, 0.58]]}}, "values": {"formation_energy_eV_per_atom": -1.319, "energy_above_hull_meV_per_atom": 0, "cohesive_energy_eV_per_atom": 5.13, "band_gap_eV": 1.2, "gap_is_direct": false, "least_direct_gap_eV": 1.25, "density_g_per_cm3": 4.4, "volume_Å3_per_atom": 15.67, "magnetic_order": "antiferromagnetic", "kind_of_order_is_decided_in_this_method": true, "net_moment_μB_per_formula_unit": 0.0, "dimensions_of_bonding": 3, "is_polar": false, "nearest_neighbours_Å": {"V–S": 2.5}, "neighbours": {"V": "6 S at 2.50 Å and 2 V at 2.92 Å [VS₆ octahedron]", "S": "6 V at 2.50 Å"}, "lowest_mixture_of_other_formulas": [{"formula": "V7S8", "space_group": "C2/m", "share_of_atoms": 0.882, "formation_energy_eV_per_atom": -1.297, "structure_is_from": "the Materials Project"}, {"formula": "V3S", "space_group": "P4_2/nbc", "share_of_atoms": 0.118, "formation_energy_eV_per_atom": -0.628, "structure_is_from": "the Materials Project"}], "energy_above_that_mixture_meV_per_atom": -101}, "measured": ["The calculation began from the structure of COD 1538238 (Revue de Chimie Minerale 6, 215, 1969).", "Measured on VS (phase not stated): density 4.89 g/cm³.", "Measured on VS (phase not stated): density 4.89 g/cm³ (specific gravity).", "Measured on VS (phase not stated): formation enthalpy -188 kJ/mol, or -0.974 eV/atom (298 K).", "Measured on VS (phase not stated): formation enthalpy -188 kJ/mol (298 K).", "Measured on VS (phase not stated): formation enthalpy -45 kcal/mol (298 K).", "Measured on VS (P63/mmc): volume 14.21 Å³/atom (diffraction)."], "notes_on_the_results": {"notes": ["Its volume ends 11% larger than in the measured structure from which it began, which is beyond the usual error.", "The crystal's relaxation began in space group Pnma with 8 atoms in the primitive cell, and ended within 0.03 Å of the higher symmetry of space group Cmcm.", "Through its 6 S, V shares faces with 2 V, edges with 6 V, and corners with 12 V (V–S–V 130 to 133°).", "In its magnetic order, a distortion shifts atoms by up to 0.09 Å, which is averaged out in the structure that is given.", "Without a U, the gap in r²SCAN of a compound with moments on an open d shell can be several times too narrow."]}, "run_times": {"relaxation_and_ground_state": ["r²SCAN single point, 15 runs (8 atoms): from 6 s (90 k-points, spin-polarised) to 22 s (350 k-points, spin-polarised, light settings) on 4 vCPUs (AMD EPYC), summing to 3.9 min.", "r²SCAN single point, 16 runs (spin-polarised): from 5 s (16 atoms, 200 k-points, light settings) to 12 s (16 atoms, 192 k-points, light settings) on 16 vCPUs (AMD EPYC), summing to 2.1 min.", "r²SCAN relaxation, 12 runs (spin-polarised): from 7 s (16 atoms, 144 k-points, 2 steps) to 23 s (8 atoms, 686 k-points, 7 steps) on 16 vCPUs, summing to 2.6 min.", "r²SCAN single point (8 atoms, 400 k-points, spin-polarised, light settings): 29 s on 16 vCPUs (AMD EPYC).", "r²SCAN single point with band energies, 3 runs (16 atoms, 144 k-points, spin-polarised): from 7 s (bands at 10 k-points) to 16 s (bands at 74 k-points) on 16 vCPUs (AMD EPYC), summing to 34 s.", "Together these used 1.8 vCPU-hours."]}}